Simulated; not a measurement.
{"formula": "Ba2HgCrO6", "space_group": "P-1", "property": "relaxed structure and formation energy", "method": {"name": "r²SCAN", "program": "dft", "known_error": "On oxides and halides in our tests, it missed measured formation enthalpies by 0.07 eV per atom and volumes by 1% on average. Its competing phases and elements may have used any of our builds. Put on one zero, their energies agreed within 0.13 meV per atom in nine of ten, but about one magnetic run in fifty ended in another state."}, "notes": ["A learned potential took the relaxation's first steps, and DFT finished it. No distortion of lower symmetry was looked for, except any that an order of spins or orbitals brings, so the crystal may be unstable against one.", "The values with spin–orbit coupling rest on a further run, with no atom moved. All the others leave it out.", "The hull is built from a list of measured and predicted phases of these elements, in the same method. Most of those were relaxed by a learned potential and then loosely by DFT, which in a few left the potential's cell as it was.", "In our tests the cohesive energies of 22 transition metals missed by 0.4 eV per atom on average, and a compound carries its elements' errors in proportion.", "A label such as Ba1 counts that element's sites, in the structure's order.", "Our list of phases has no other structure of this formula, so none was compared.", "The gap in r²SCAN is typically 20 to 30% too narrow, by our tests."], "values": {"formation_energy_eV_per_atom": -2.244, "energy_above_hull_meV_per_atom": 17, "cohesive_energy_eV_per_atom": 4.75, "band_gap_eV": 1.67, "gap_is_direct": false, "least_direct_gap_eV": 1.72, "density_g_per_cm3": 5.64, "volume_Å3_per_atom": 18.36, "magnetic_order": "none", "formation_energy_with_spin_orbit_eV_per_atom": -2.249, "band_gap_with_spin_orbit_eV": 1.65, "least_direct_gap_with_spin_orbit_eV": 1.7, "dimensions_of_bonding": 3, "is_polar": false, "nearest_neighbours_Å": {"Cr–O": 1.64, "Hg–O": 1.97, "Ba–O": 2.54}, "neighbours": {"Ba1": "8 O at 2.58 to 3.31 Å [2 more O at 3.95 to 3.97 Å]", "Ba2": "8 O at 2.54 to 2.95 Å", "Hg": "2 O at 1.97 Å (177° apart) [1 more O at 2.94 Å]", "Cr": "4 O (3 at 1.64 and 1 at 1.66 Å) [CrO₄ tetrahedron, angles 106 to 113°]", "O1 and O6": "1 Hg at 1.97 Å and 3 Ba at 2.54 to 2.83 Å", "O2": "1 Cr at 1.66 Å and 3 Ba (1 at 2.76, 1 at 2.92 and 1 at 3.02 Å)", "O3 and O5": "1 Cr at 1.64 Å and 2 Ba at 2.88 to 3.02 Å", "O4": "1 Cr at 1.64 Å and 3 Ba (1 at 2.85, 1 at 2.91 and 1 at 3.31 Å)"}, "shortest_distances_of_other_pairs_Å": {"Ba–Cr": 3.49, "Ba–Hg": 3.64}, "lowest_mixture_of_other_formulas": [{"formula": "BaCrO4", "space_group": "Pnma", "share_of_atoms": 0.6, "formation_energy_eV_per_atom": -2.583, "structure_is_from": "the Materials Project"}, {"formula": "BaHgO2", "space_group": "R-3m", "share_of_atoms": 0.4, "formation_energy_eV_per_atom": -1.778, "structure_is_from": "the Materials Project"}], "energy_above_that_mixture_meV_per_atom": 17}, "structure": {"cell": {"a": 6.434, "b": 7.441, "c": 8.321, "alpha": 83.64, "beta": 85.1, "gamma": 68.18}, "sites": [["Ba", "2i", 0.2122, 0.223, 0.1212], ["Ba", "2i", 0.245, 0.2685, 0.6311], ["Hg", "2i", 0.2807, 0.7133, 0.1302], ["Cr", "2i", 0.2655, 0.7942, 0.6225], ["O", "2i", 0.0406, 0.6094, 0.1304], ["O", "2i", 0.1106, 0.6685, 0.589], ["O", "2i", 0.1515, 0.9245, 0.7756], ["O", "2i", 0.2881, 0.9409, 0.4652], ["O", "2i", 0.4773, 0.3503, 0.3372], ["O", "2i", 0.4908, 0.1693, 0.8731]], "relaxed_in": "r²SCAN", "before_relaxation": {"source": "a calculated one from the Open Quantum Materials Database", "space_group": "P-1", "cell": {"a": 6.393, "b": 7.482, "c": 8.214, "alpha": 88.69, "beta": 86.44, "gamma": 67.17}, "sites": [["Ba", "2i", 0.1985, 0.2197, 0.1081], ["Ba", "2i", 0.2335, 0.2637, 0.6203], ["Hg", "2i", 0.2983, 0.7071, 0.1383], ["Cr", "2i", 0.2737, 0.7878, 0.6374], ["O", "2i", 0.0567, 0.6007, 0.1353], ["O", "2i", 0.1206, 0.6538, 0.6077], ["O", "2i", 0.1527, 0.9352, 0.7945], ["O", "2i", 0.2852, 0.9201, 0.4741], ["O", "2i", 0.4587, 0.3481, 0.3263], ["O", "2i", 0.4853, 0.159, 0.8632]]}}, "notes_on_the_results": {"notes": ["Through its 8 O, Ba1 shares a face with 1 Ba, edges with 5 Ba and 1 Cr, and corners with 1 Ba and 2 Cr. Through its 8 O, Ba2 shares a face with 1 Ba, edges with 5 Ba and 2 Cr, and corners with 1 Ba and 2 Cr. Through its 4 O, Cr shares edges with 3 Ba, and corners with 4 Ba. That count leaves out Hg.", "The formation energy is relative to bcc Ba, solid Hg, antiferromagnetic bcc Cr and O₂ molecules.", "No moments survive from a start with parallel spins.", "The band gap is indirect, from the zone-boundary point k = (0.5, 0.5, 0) to a point near k = (0.11, −0.03, 0.36). The least direct gap lies at the zone-boundary point k = (0.5, 0.5, 0.5). Here k is in the reciprocal axes of the conventional cell."]}, "run_times": {"relaxation_and_ground_state": ["The learned potential PET-OMat, first guess at the structure, which DFT may not use (20 atoms): 14 s on 4 vCPUs (AMD EPYC).", "r²SCAN single point, 2 runs (20 atoms): 10 s (24 k-points, spin-polarised) and 24 s (120 k-points) on 16 vCPUs (Intel Xeon).", "r²SCAN single point (20 atoms, 3×3×3 k-mesh): 22 s on 4 vCPUs (Intel Xeon).", "r²SCAN relaxation (20 atoms, 24 k-points, 8 steps): 21 s on 16 vCPUs (Intel Xeon).", "r²SCAN single point with band energies, 3 runs (20 atoms, 24 k-points): from 9 s (bands at 15 k-points) to 34 s (bands at 131 k-points) on 16 vCPUs (Intel Xeon), summing to 56 s.", "r²SCAN+SOC single point with band energies (20 atoms, 3×3×3 k-mesh, bands at 14 k-points): 32 s on 16 vCPUs (Intel Xeon).", "Together these used 41 vCPU-minutes."]}}